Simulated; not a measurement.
{"formula": "K2ThF6", "space_group": "Immm", "property": "electric field gradients and quadrupole couplings", "method": {"name": "r²SCAN", "program": "dft", "known_error": "In our tests on 74 crystals, 83 quadrupole couplings of various elements lay typically 10% from the measured ones, and within 25% four times in five, though small ones can be far off."}, "notes": ["The gradients are for atoms at rest. Vzz is the tensor's principal value of largest size. A coupling is the size of eQVzz/h, for the isotope's tabulated quadrupole moment Q (Stone, IAEA, INDC(NDS)-0833, 2021). A site's number counts its element's sites in the structure's order.", "Spin–orbit coupling is left out, which can move the gradients at and beside Th. In our tests it moved some heavy elements' by next to nothing, and Bi's in Bi₂Se₃ by over half.", "We haven't compared a gradient at Th with measurement, so the known error doesn't cover it.", "The remaining notes are on the crystal's structure and ground state.", "The gap of a halide in r²SCAN is typically 25 to 35% too narrow, by our tests.", "With spin–orbit coupling a gap in r²SCAN is usually too narrow, so it needn't be nearer the real one than the gap without."], "caution": "Some of these results are doubtful; see the notes after them.", "values": {"sites": {"K": {"Vzz_1e21_V_per_m2": 0.63, "asymmetry": 0.51, "Vzz_axis": "along c", "isotope": "39K", "quadrupole_coupling_size_MHz": 0.911, "highest_NQR_line_MHz": 0.475}, "Th": {"Vzz_1e21_V_per_m2": -25.3, "asymmetry": 0.96, "isotope": "229Th", "quadrupole_coupling_size_MHz": 1905, "highest_NQR_line_MHz": 507}, "F1": {"Vzz_1e21_V_per_m2": 3.1, "asymmetry": 0.6}, "F2": {"Vzz_1e21_V_per_m2": 1.98, "asymmetry": 0.15}}}, "structure": {"cell": {"a": 4.157, "b": 6.093, "c": 12.508}, "sites": [["K", "4i", 0, 0, 0.3298], ["Th", "2a", 0, 0, 0], ["F", "4h", 0, 0.2934, 0.5], ["F", "8l", 0, 0.2275, 0.1435]], "relaxed_in": "r²SCAN", "starting_structure": "a calculated one from the Alexandria database"}, "ground_state": {"method": "r²SCAN", "program": "dft", "energy_above_hull_meV_per_atom": 19, "magnetic_order": "none"}, "notes_on_the_results": {"notes": ["Where the asymmetry is near 1, Vzz's sign and axis say little.", "The remaining notes are on the crystal's structure and ground state.", "The crystal lies 19 meV per atom above another structure of this formula, one from the Materials Project in space group P-62m."]}, "run_times": {"this_property": ["r²SCAN single point with electric field gradients (9 atoms, 243 k-points): 10 s on 4 vCPUs (Intel Xeon)."]}}